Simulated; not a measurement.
{"formula": "BaSr4S5", "space_group": "Immm", "property": "infrared spectrum", "method": {"name": "r²SCAN+rVV10, from the harmonic vibrations at Γ and the Born charges, with the response to a field in r²SCAN", "program": "dft", "known_error": "In our tests of r²SCAN on 200 measured infrared and Raman lines of 41 crystals, half of the frequencies were within 1.6% and nine in ten within 7%, soft ones worst, but no intensity was compared with a measurement."}, "notes": ["By symmetry, the optical modes are 4Ag + 4B2g + 4B3g, seen in Raman spectra alone; and 5B1u + 5B2u + 5B3u, seen in infrared spectra alone.", "Only a few kinds of bond are examined in naming a mode's motion, so it may also stretch others.", "The lines are at their harmonic, transverse frequencies. Stability away from Γ wasn't calculated. Intensities are areas, averaged over directions and for a mole of the formula as it's written. A relative one has the largest as 100, and is null where symmetry forbids the line. Brackets give the direction of the field that is absorbed. Only the main shares of the kinetic energy are given.", "The remaining notes are on the crystal's structure and ground state.", "The gap in r²SCAN+rVV10 is typically 20 to 30% too narrow, by our tests."], "caution": "Some of these results are doubtful; see the notes after them.", "values": {"infrared_active_lines": 15, "strongest_line_cm-1": 169, "its_intensity_km_per_mol": 997, "total_intensity_km_per_mol": 3525, "highest_polar_longitudinal_frequency_cm-1": 289, "lines": [{"frequency_cm-1": 70, "symmetry": "B2u (∥ b)", "relative_intensity": 0, "raman_active": false, "kinetic_energy": "Sr 43%, Ba 41%, S 15%"}, {"frequency_cm-1": 77, "symmetry": "B3u (∥ a)", "relative_intensity": 0, "raman_active": false, "kinetic_energy": "Ba 70%, Sr 20%"}, {"frequency_cm-1": 79, "symmetry": "B3g", "relative_intensity": null, "raman_active": true, "kinetic_energy": "Sr 81%, S 19%"}, {"frequency_cm-1": 90, "symmetry": "B2g", "relative_intensity": null, "raman_active": true, "kinetic_energy": "Sr 93%"}, {"frequency_cm-1": 95, "symmetry": "B3u (∥ a)", "relative_intensity": 0, "raman_active": false, "kinetic_energy": "Sr 85%"}, {"frequency_cm-1": 99, "symmetry": "B2g", "relative_intensity": null, "raman_active": true, "kinetic_energy": "Sr 89%"}, {"frequency_cm-1": 103, "symmetry": "B1u (∥ c)", "relative_intensity": 0, "raman_active": false, "kinetic_energy": "Ba 60%, Sr 30%"}, {"frequency_cm-1": 117, "symmetry": "Ag", "relative_intensity": null, "raman_active": true, "kinetic_energy": "Sr 90%"}, {"frequency_cm-1": 119, "symmetry": "B2u (∥ b)", "relative_intensity": 0, "raman_active": false, "kinetic_energy": "Sr 69%, Ba 25%"}, {"frequency_cm-1": 124, "symmetry": "B3g", "relative_intensity": null, "raman_active": true, "kinetic_energy": "Sr 97%"}, {"frequency_cm-1": 133, "symmetry": "Ag", "relative_intensity": null, "raman_active": true, "kinetic_energy": "Sr 86%"}, {"frequency_cm-1": 134, "symmetry": "B1u (∥ c)", "relative_intensity": 0, "raman_active": false, "kinetic_energy": "Sr 73%, S 16%"}, {"frequency_cm-1": 154, "symmetry": "B3u (∥ a)", "relative_intensity": 27, "raman_active": false, "kinetic_energy": "S 81%, Sr 19%", "motion": "stretches Sr–S"}, {"frequency_cm-1": 169, "symmetry": "B2u (∥ b)", "relative_intensity": 100, "raman_active": false, "kinetic_energy": "S 74%, Sr 25%", "motion": "stretches Sr–S"}, {"frequency_cm-1": 176, "symmetry": "B3g", "relative_intensity": null, "raman_active": true, "kinetic_energy": "S 81%, Sr 19%", "motion": "stretches Sr–S"}, {"frequency_cm-1": 177, "symmetry": "B1u (∥ c)", "relative_intensity": 97, "raman_active": false, "kinetic_energy": "S 74%, Sr 25%", "motion": "stretches Sr–S"}, {"frequency_cm-1": 191, "symmetry": "B3u (∥ a)", "relative_intensity": 83, "raman_active": false, "kinetic_energy": "S 79%, Sr 20%", "motion": "stretches Sr–S"}, {"frequency_cm-1": 193, "symmetry": "B2u (∥ b)", "relative_intensity": 0, "raman_active": false, "kinetic_energy": "S 90%", "motion": "stretches Sr–S"}, {"frequency_cm-1": 193, "symmetry": "B2g", "relative_intensity": null, "raman_active": true, "kinetic_energy": "S 93%", "motion": "stretches Sr–S"}, {"frequency_cm-1": 195, "symmetry": "B3u (∥ a)", "relative_intensity": 7, "raman_active": false, "kinetic_energy": "S 93%"}, {"frequency_cm-1": 202, "symmetry": "B2g", "relative_intensity": null, "raman_active": true, "kinetic_energy": "S 89%", "motion": "stretches Sr–S"}, {"frequency_cm-1": 206, "symmetry": "B3g", "relative_intensity": null, "raman_active": true, "kinetic_energy": "S 97%", "motion": "stretches Sr–S"}, {"frequency_cm-1": 209, "symmetry": "B1u (∥ c)", "relative_intensity": 19, "raman_active": false, "kinetic_energy": "S 88%", "motion": "stretches Sr–S and Ba–S"}, {"frequency_cm-1": 214, "symmetry": "Ag", "relative_intensity": null, "raman_active": true, "kinetic_energy": "S 90%", "motion": "stretches Sr–S"}, {"frequency_cm-1": 235, "symmetry": "B2u (∥ b)", "relative_intensity": 18, "raman_active": false, "kinetic_energy": "S 88%", "motion": "stretches Ba–S"}, {"frequency_cm-1": 251, "symmetry": "B1u (∥ c)", "relative_intensity": 1, "raman_active": false, "kinetic_energy": "S 87%", "motion": "stretches Sr–S"}, {"frequency_cm-1": 263, "symmetry": "Ag", "relative_intensity": null, "raman_active": true, "kinetic_energy": "S 86%"}]}, "structure": {"cell": {"a": 4.301, "b": 6.108, "c": 21.57}, "sites": [["Ba", "2a", 0, 0, 0], ["Sr", "4i", 0, 0, 0.2023], ["Sr", "4i", 0, 0, 0.3983], ["S", "2d", 0.5, 0, 0.5], ["S", "4j", 0.5, 0, 0.106], ["S", "4j", 0.5, 0, 0.3007]], "relaxed_in": "r²SCAN+rVV10", "starting_structure": "a calculated one from the Alexandria database"}, "ground_state": {"method": "r²SCAN+rVV10", "program": "dft", "energy_above_hull_meV_per_atom": 14, "magnetic_order": "none"}, "notes_on_the_results": {"notes": ["The second strongest line, at 177 cm⁻¹, is 97% as strong as the strongest, so a small error could make them change places.", "The Born charges, as means over directions and each element's atoms, are 2.58 for Ba, 2.36 for Sr and −2.40 for S."]}, "run_times": {"this_property": ["r²SCAN+rVV10 finite-difference Γ-point phonons with their ground state (10 atoms, 64 k-points): 30 s on 16 vCPUs (AMD EPYC).", "r²SCAN DFPT permittivity and Born charges with their ground state (10 atoms, 64 k-points, further k-points of its own for the field's response): 20 s on 16 vCPUs (AMD EPYC).", "Together these used 13 vCPU-minutes."]}}